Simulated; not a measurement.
{"formula": "Ba2MgIr4Ge4", "space_group": "Cmcm", "property": "a calculation that gave no result", "of": {"calculation": "a search for hops in a learned potential", "settings": {"ion": "Ge", "by": "vacancy"}}, "method": {"name": "a search for hops in a learned potential, for the crystal as relaxed in r²SCAN", "program": "UPET 0.3.1, and the DFT code"}, "structure": {"cell": {"a": 11.129, "b": 7.135, "c": 11.596}, "sites": [["Ba", "8e", 0.2048, 0, 0], ["Mg", "4c", 0, 0.0183, 0.25], ["Ir", "8f", 0, 0.3223, 0.6299], ["Ir", "8g", 0.1274, 0.3676, 0.25], ["Ge", "8f", 0, 0.3345, 0.0772], ["Ge", "8g", 0.1854, 0.7063, 0.25]], "relaxed_in": "r²SCAN", "starting_structure": "a calculated one from the Materials Project"}, "ground_state": {"method": "r²SCAN", "program": "dft", "energy_above_hull_meV_per_atom": 0, "magnetic_order": "none"}, "notes_on_the_results": {"notes": ["No barrier is given for Ge by vacancies, since the lowest path that was found between Ge's own sites needs a hop of 3.85 Å, while Ir's lie 2.38 Å from them, so that a cycle of jumps through those, which isn't tried, may be lower. So DFT had no sound path to calculate. The search ran in the learned potential PET-MAD, in a supercell of 66 atoms that repeats every 11.1 Å, with the crystal's lattice held. The vacancy and its saddles were then relaxed again in a cell of 264 atoms (16.7 Å), whose energies are given. The vacancy is lowest at Ge1. It is 0.86 eV higher at Ge2. Energies are counted from the vacancy's lowest form. The vacancy's lowest hops are one from Ge1 to Ge1, of 2.96 Å along ⟨021⟩, with its saddle at 1.33 eV; one from Ge2 to Ge2, of 3.85 Å in the ab plane, at 3.28 eV; one from Ge1 to Ge1, of 5.10 Å in the bc plane, at 3.45 eV; one from Ge1 to Ge1, of 4.01 Å along c, at 3.82 eV; one from Ge1 to Ge2, of 3.91 Å along ⟨121⟩, at 4.01 eV. Of 9 candidate hops, 6 were followed to a saddle. The search dropped 3 of the 9 beforehand, for lying over about 5 eV halfway or for sliding to another resting place. As the potential relaxes them, without DFT, the hops that it followed to a saddle cross the crystal along b at 3.28 eV, which fails a check and may be far off. That figure doesn't count as a value. Every barrier, place, length and energy here, but the perfect crystal's, comes from structures that the learned potential relaxed and DFT didn't. Within one search, any second potential only recalculates the energies, with no atom moved, and its figures aren't given here."]}, "run_times": {"this_calculation": ["The learned potential PET-MAD, relaxations and nudged elastic bands for a vacancy's hops, then single points of the smaller cell in PET-OMat (65 atoms, at least 6 paths, minima and saddles relaxed again with 263 atoms): 7.3 min on 16 vCPUs (AMD EPYC)."]}}